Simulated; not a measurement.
{"formula": "Mn7SiO12", "space_group": "I4_1/acd", "property": "Bader charges", "method": {"name": "r²SCAN+U (U = 1.7 eV on Mn), with Bader's analysis of the density", "program": "our DFT code", "known_error": "In our tests on over 100 crystals, our DFT code's and VASP's mean charges of an element differed by 0.01 e in the median, and by about 0.3 e at most, in perchlorates, where our DFT code's match a calculation with all the electrons."}, "notes": ["Sites are numbered by element in the order of the structure's list, and are given only where an element's atoms differ by 0.05 e or more.", "A Bader charge is not an oxidation state: in a salt it's usually smaller, and in an alloy it also counts how the atoms share the space.", "Our own script averages the atoms' charges, and gives any maximum of the density on a bond between two like atoms of a non-metal or metalloid to those atoms.", "The remaining notes are on the crystal's structure and ground state.", "In our tests on oxides of divalent Mn or Ni, the gap in r²SCAN with a U was mostly too narrow, by up to 1.8 eV.", "r²SCAN+U can choose the wrong magnetic order, or give one to a crystal that really has none."], "values": {"mean_charges_e": {"Mn": 1.81, "Si": 3.32, "O": -1.33}, "charges_of_unlike_sites_e": {"Mn1": 1.61, "Mn2": 1.87, "Mn3": 1.82, "Mn4": 1.84, "O1": -1.55, "O2": -1.25, "O3": -1.19}, "mean_basin_volumes_Å3": {"Mn": 8.5, "Si": 2.7, "O": 12.4}}, "structure": {"origin_choice": 2, "cell": {"a": 9.469, "c": 18.76}, "sites": [["Mn", "8b", 0, 0.25, 0.125], ["Mn", "16c", 0, 0, 0], ["Mn", "16e", 0.0344, 0, 0.25], ["Mn", "16f", 0.2326, 0.4826, 0.125], ["Si", "8a", 0, 0.25, 0.375], ["O", "32g", 0.0791, 0.1351, 0.9249], ["O", "32g", 0.1049, 0.1022, 0.6953], ["O", "32g", 0.144, 0.0738, 0.057]], "relaxed_in": "r²SCAN+U (U = 1.7 eV on Mn)", "starting_structure": "a measured one from the Crystallography Open Database"}, "ground_state": {"method": "r²SCAN+U", "program": "our DFT code", "energy_above_hull_meV_per_atom": 0, "magnetic_order": "ferromagnetic"}, "run_times": {"this_property": ["Our DFT code, r²SCAN+U single point with Bader charges (80 atoms, 75 k-points, spin-polarised): 3.6 min on 16 vCPUs (AMD EPYC)."]}}